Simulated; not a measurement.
{"formula": "CuInO2", "space_group": "R-3m", "property": "point defect", "of": {"defect": "Sn on In's site"}, "method": {"name": "HSE06 supercell at one k-point, with the atoms held where r²SCAN left them after a search in PBEsol, and corrected for its size", "program": "VASP 6.6.1, with our DFT code for the band gap and the permittivities, and pydefect 0.10.1 for the correction", "known_error": "Twenty donors' levels were 0.13 eV from measured ones on average, but the eight deeper than 0.1 eV were 0.3 off and the worst 1.2."}, "notes": ["Charges from +1 to −1 were calculated, in a supercell of 64 atoms whose images lie 9.6 Å apart. There, at one mean-value k-point, away from Γ, VASP relaxed seven defect structures with PBEsol, and then, with r²SCAN, the best at each charge that the defect held. A relaxation stops, often at its first step in the second functional, once it is predicted to gain under 4 meV more in the first or 8 meV in the second, and that gain is counted. One that runs out of steps may have up to 50 meV left. The size correction (after Kumagai and Oba) uses a static permittivity of 6.7 to 9.0 by axis.", "Only the nearest neighbours are listed, so longer bonds may be left out.", "A shallow level's depth isn't the hybrid's own, since the model takes its mass and permittivity from the study in r²SCAN.", "The remaining notes are on the crystal's structure and ground state.", "r²SCAN binds monovalent Cu in oxides too weakly against divalent Cu and the metal, by about 0.1 eV for each Cu atom in our test against measurement. So it makes Cu₂O unstable against CuO and Cu, though the real one is stable.", "r²SCAN puts Cu's and Ag's filled d levels too high, so such a compound's gap is typically 0.8 to 1.5 eV too narrow, and can close."], "caution": "Some of these results are doubtful; see the notes after them.", "values": {"host_band_gap_eV": 1.69, "stable_charges": [1, 0], "transition_levels": [{"charges": "+1/0", "above_valence_band_eV": 1.59, "below_conduction_band_eV": 0.1, "kind": "shallow donor"}]}, "structure": {"cell": {"a": 3.307, "c": 17.318}, "sites": [["Cu", "3a", 0, 0, 0], ["In", "3b", 0, 0, 0.5], ["O", "6c", 0, 0, 0.1056]], "relaxed_in": "r²SCAN", "starting_structure": "a measured one from the Crystallography Open Database"}, "ground_state": {"method": "r²SCAN", "program": "our DFT code", "energy_above_hull_meV_per_atom": 21, "magnetic_order": "none"}, "notes_on_the_results": {"notes": ["VASP then ran HSE06 on two of the defect's structures and on the perfect cell, with the atoms held. Those are the states that were stable in r²SCAN or might become so, and the hybrid hasn't tested any other charge. The valence-band top is the perfect cell's highest level, moved by r²SCAN's step from its k-point to the true top, and the gap of 1.7 eV is HSE06's by our DFT code.", "As the Fermi level rises through the gap, the defect's charge goes from +1 to 0. (+1/0) is shallow: no deeper state of its electron was found, and a hydrogen-like model with a calculated band mass of 0.5 free-electron masses binds it by roughly 0.1 eV. No negative state was found to be stable in the gap.", "Counting from the valence-band top, the study from r²SCAN's energies, in the same gap, has (+1/0) shallow, about 0.1 eV from the conduction-band bottom by a hydrogen-like model.", "At a charge of +1, it has 6 O at 2.09 Å, where In had 6 O at 2.18 Å.", "In HSE06 some of the charge is in a band at a charge of 0, so that state is left out.", "At a charge of −1 the extra electrons spread widely from each of the search's usual starting structures that settled in PBEsol, whose conduction band lies too low. So three distorted starting structures were relaxed again at a k-point where that band lies 0.73 eV higher. None gave a settled structure with those electrons localised in the gap. A DX centre isn't ruled out.", "These further numbers aren't settled. A state at a charge of 0 isn't counted, since some of the charge is in a band. If it is counted, then by HSE06's own states, at +1 and 0, (+1/0) lies 0.16 eV inside the conduction band. The energy of so spread an electron depends on the cell. At its one k-point, the perfect crystal's lowest empty level lies 0.63 eV above the conduction-band bottom, and the electron gains up to 0.15 eV by exchange with itself."]}, "run_times": {"this_property": ["Our DFT code, r²SCAN single point (4 atoms, 196 k-points): 5 s on 4 vCPUs (AMD EPYC).", "Our DFT code, HSE06 single point with band energies (4 atoms, 256 k-points, bands at 2 k-points): 20 s on 16 vCPUs (AMD EPYC).", "Our DFT code, r²SCAN single point with band energies (4 atoms, 432 k-points, bands at 4 k-points): 5 s on 4 vCPUs (AMD EPYC).", "Our DFT code, r²SCAN DFPT Γ-point phonons, permittivity and Born charges with their ground state (4 atoms, 500 k-points, further k-points of its own for the field's response): 23 s on 16 vCPUs (AMD EPYC).", "pydefect, finite-size charge corrections, 7 runs: 2 to 3 s each on 4 vCPUs (AMD EPYC), summing to 16 s.", "Its runs, timed or not, include those on the perfect crystal, and the semilocal search for the defect's structures."]}}